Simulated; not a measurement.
{"formula": "Sc3Ni2Ru", "space_group": "P4/mmm", "property": "optical response and colour of a metal", "method": {"name": "r²SCAN", "program": "dft", "known_error": "In our tests on 21 metals, its reflectance near 633 nm missed the measured one by 4 percentage points in the median, but by 19 to 28 in copper, TiN and AuAl₂, and in an earlier test by 38 in VN."}, "notes": ["The spectrum is that of independent particles, without local fields or spin–orbit coupling. The free electrons' damping isn't calculated, but taken as 0.1 eV. The transitions between bands are smeared by 0.1 eV, and their lifetimes, which would smooth peaks and dips, are left out.", "A reflectance is a flat surface's at normal incidence, and the colour is that of its mirror reflection in daylight. They and ε are means over polarisations. The film is free-standing and has that mean ε, and the sunlight is AM1.5G. The sphere is far smaller than the wavelength, and a value for a range is a mean over photon energy. The dip is the lowest clear local minimum from 390 to 750 nm, and its place is only rough.", "The lowest plasmon is taken as the first energy at which ε₁ rises through zero with an ε₂ under 2, or under 5 if that zero is sharp. The strongest peak of energy loss can lie far higher. Over 8 eV ε₁ often grazes zero, so the plasmon can be many eV wide, and another zero could have counted. Its energy hasn't been tested against measurement."], "values": {"unscreened_plasma_energy_of_free_electrons_eV": 4.6, "polarisation_of_plasmon_and_onset": "none, as they are those of the mean ε", "lowest_plasmon_eV": 12.64, "interband_onset_eV": null, "reflectance_percent": {"450 nm": 39, "550 nm": 36, "633 nm": 47, "650 nm": 49}, "permittivity_at_633_nm": {"ε1": -1.9, "ε2": 11}, "dip_in_reflectance": {"wavelength_nm": 550, "reflectance_percent": 36}, "interband_ε2": {"0.5 eV": 68, "0.75 eV": 48, "1 eV": 33, "1.25 eV": 16, "1.5 eV": 14, "2 eV": 9.8, "3 eV": 13, "5 eV": 12}, "plasmonic_quality_−ε1/ε2_at_633_nm": 0.18, "colour_CIELAB": {"L*": 69, "a*": 7, "b*": -1, "C*": 7}, "sunlight_absorbed_by_an_opaque_piece_percent": 42, "daylight_through_a_10_nm_film_percent": 41, "width_of_hyperbolic_range_eV": 0.0, "absorption_of_a_small_sphere_in_water_um2_per_um3": {"400 to 700 nm": 18, "700 to 1350 nm": 7.2}, "mean_interband_ε2_from_800_to_2500_nm": 33}, "structure": {"cell": {"a": 3.197, "c": 9.29}, "sites": [["Sc", "1a", 0, 0, 0], ["Sc", "2g", 0, 0, 0.3336], ["Ni", "2h", 0.5, 0.5, 0.1612], ["Ru", "1d", 0.5, 0.5, 0.5]], "relaxed_in": "r²SCAN", "starting_structure": "a calculated one from the Open Quantum Materials Database"}, "ground_state": {"method": "r²SCAN", "program": "dft", "energy_above_hull_meV_per_atom": 5, "magnetic_order": "none"}, "notes_on_the_results": {"notes": ["The free electrons' plasma energy is 4.60 eV (4.6 across c and 4.7 along c). The mean ε₁ first rises through zero at 2.08 eV, but with an ε₂ of 9.4 that is too damped to count as a plasmon. The lowest zero that is sharp, or has little loss, is the plasmon at 12.64 eV.", "Up to 8 eV, the mean ε₂ of the transitions between bands has a local peak of 16 at 4.0 eV. It is already over 1 at 0.3 eV, the lowest energy that is looked at, so no onset is given. A clear window, in which it stays under 1 just above the plasmon, is looked for only where the plasmon lies under 5 eV.", "At 633 nm, depending on the polarisation, it reflects 48% across c and 45% along c, a contrast of 3 points.", "Between 0.5 and 5 eV, a small sphere of it in water absorbs with its most prominent peak at 2.06 eV, where its cross-section for each volume is 21 μm² per μm³ and ε is −0.73 + 7.6i for the polarisation that absorbs most. By 5 eV that cross-section has risen further, to 44. The sphere's plasmon needs ε₁ near −3.5 and a small ε₂.", "From 4.14 eV to 4.22 eV, ε₁ is negative for one polarisation and positive for another. But to count as hyperbolic it has to be larger in size than ε₂ in both, and no such range is 0.05 eV wide. Within that stretch it comes nearest at 4.16 eV, where ε is 0.10 + 15i across c and −0.19 + 16i along c."]}, "run_times": {"this_property": ["r²SCAN single point with independent-particle optics (6 atoms, 588 k-points, 147-point k-mesh for the optics, 104 bands, k·p interpolation between the k-points): 44 s on 4 vCPUs (AMD EPYC)."]}}